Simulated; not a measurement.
{"series": "CCHCHC(C)C* → CCHCHCC* + C* on Ir(211)", "what_changes": "the layer that covers the face", "about": "These values are gathered from the members' own records, and the series may have further members that aren't given here. A pair of members is compared in the methods that have both. The methods disagree on it if two put it in opposite orders, each by more than any stated margin, and it's otherwise too close to tell if one is within that margin. Signs are counted likewise. A percentage is null where the mean size is within the margin. Agreement between methods doesn't show that they're right.", "quantities": [{"quantity": "the top above the reactants, in eV", "methods_and_checks": ["Plane-wave PAW DFT. rev-vdW-DF2 made the structures and vibrations, from starts that learned potentials proposed, and r²SCAN+rVV10, optB88-vdW and RPBE are single points on those structures. optB88-vdW is close kin to rev-vdW-DF2, so their agreement shows little. RPBE has no dispersion, so it binds large fragments too weakly, to the slab and to each other. A star marks what is adsorbed. Energies are electronic, with no zero-point energy unless they say so. PET-MAD ran with D3 dispersion. A covered cell keeps its whole layer, and no barrier to getting through that is counted. Against 15 barriers of small molecules on Ru, Rh, Ir and NiAl, derived from measurements (three are those of functionals that match molecular beams, one of them RPBE), the mean absolute error was 0.41 eV (46% of the mean size) in rev-vdW-DF2, 0.50 (55%) in r²SCAN+rVV10, 0.35 (39%) in optB88-vdW and 0.16 (18%) in RPBE. On average rev-vdW-DF2 put the 7 from the gas 0.56 eV (77%) too low, the 5 splittings on the surface 0.29 eV (31%) too low and the 3 recombinations 0.28 eV (22%) too high. In rev-vdW-DF2, 29 differences between them of over 0.2 eV (0.87 on average) were 58% off, and 86% had the right sign. So rev-vdW-DF2 missed our pass mark (0.2 eV and 25%, with differences under 50% off and 85% right in sign). RPBE met it. Trends between faces are barely tested. No measured case had a halogen, a precursor or a large ligand, or was on Mo or a silicide. That check is of clean faces. Among spectators only two values were checked, water's binding among O on Ru and CO's barrier to burning among O on Rh (with 0.44 of a layer, against the measured 0.5), and the mean absolute error was 0.18 eV (20% of the mean size) in rev-vdW-DF2, 0.33 (37%) in r²SCAN+rVV10, 0.18 (21%) in optB88-vdW and 0.27 (30%) in RPBE. These are too few for a pass."], "members": [{"member": "none", "rev-vdW-DF2": 1.57, "r²SCAN+rVV10": 1.54, "optB88-vdW": 1.52, "RPBE": 1.5}, {"member": "O*, 4 in the cell, or 3.7 a nm²", "note": "Its own record lists doubts. ", "rev-vdW-DF2": 1.4, "r²SCAN+rVV10": 1.43, "optB88-vdW": 1.46, "RPBE": 1.42}], "agreement": {"margin": 0.05, "all methods but RPBE": {"on_each_member's_sign": {"agree": 2, "disagree": 0}, "on_each_pair's_order": {"agree": 1, "disagree": 0}}, "all methods": {"on_each_member's_sign": {"agree": 2, "disagree": 0}, "on_each_pair's_order": {"agree": 1, "disagree": 0}}, "r²SCAN+rVV10 against rev-vdW-DF2": {"on_each_member's_sign": {"agree": 2, "disagree": 0}, "on_each_pair's_order": {"agree": 1, "disagree": 0}, "mean_difference": 0.0, "mean_absolute_difference_as_percent_of_the_mean_size": 2.0, "mean_absolute_difference_in_changes_between_members_as_percent_of_their_mean_size": 35.3}, "optB88-vdW against rev-vdW-DF2": {"on_each_member's_sign": {"agree": 2, "disagree": 0}, "on_each_pair's_order": {"agree": 1, "disagree": 0}, "mean_difference": 0.005, "mean_absolute_difference_as_percent_of_the_mean_size": 3.7, "mean_absolute_difference_in_changes_between_members_as_percent_of_their_mean_size": 64.7}, "RPBE against rev-vdW-DF2": {"on_each_member's_sign": {"agree": 2, "disagree": 0}, "on_each_pair's_order": {"agree": 1, "disagree": 0}, "mean_difference": -0.025, "mean_absolute_difference_as_percent_of_the_mean_size": 3.0, "mean_absolute_difference_in_changes_between_members_as_percent_of_their_mean_size": 52.9}}}]}